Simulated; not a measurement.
{"formula": "EuCrO3", "space_group": "Pnma", "property": "Mössbauer parameters", "of": {"nucleus": "151Eu"}, "method": {"name": "r²SCAN", "program": "dft", "known_error": "In our tests its isomer shifts missed 26 measured ones by 1.3 mm/s on average, of a range of 14."}, "notes": ["The parameters are for atoms at rest. Velocities are for the γ ray of 21.54 keV. They are calculated without the U, on the structure and in the magnetic order that r²SCAN+U gave. The coupling is eQVzz, for the ground level's tabulated quadrupole moment Q of +903 mb (Stone, IAEA, INDC(NDS)-0833, 2021).", "The isomer shift is against EuF₃, from the density at the nucleus by a straight line that is fitted to the measured shifts of 26 sites. It spreads the shifts of Eu(II) about half as widely again as they are measured. For Eu(III) it has held only in oxides and a fluoride. Beside Cl and Br, r²SCAN left that ion partly divalent, and its shift 4 mm/s too low. We haven't compared this nucleus's calculated couplings with measured ones.", "Spin–orbit coupling is left out, which can move the gradients at and beside Eu. In our tests it moved some heavy elements' by next to nothing, and Bi's in Bi₂Se₃ by over half.", "The gradients are those of the magnetic state, whose order, uneven filling of the orbitals or slight distortion can give a site a gradient or an asymmetry that the structure's symmetry forbids.", "In a metal, Eu that is really trivalent or of intermediate valence can come out too nearly divalent, with a shift that is several mm/s too low.", "The remaining notes are on the crystal's structure and ground state.", "r²SCAN can make the volume of a compound of divalent Eu 5% too small. It also binds trivalent Eu too weakly, by about 0.6 eV for each Eu atom beyond its usual error, in our test against measurement.", "r²SCAN+U can choose the wrong magnetic order, or give one to a crystal that really has none."], "caution": "The crystal's structure or ground state is in some doubt; see the notes after the results.", "values": {"sites": {"Eu": {"isomer_shift_mm_per_s": -1.8, "quadrupole_coupling_mm_per_s": null}}}, "structure": {"cell": {"a": 5.429, "b": 7.678, "c": 5.376}, "sites": [["Eu", "4c", 0.0394, 0.25, 0.496], ["Cr", "4a", 0, 0, 0], ["O", "4c", 0.4822, 0.25, 0.5751], ["O", "8d", 0.2006, 0.5377, 0.6999]], "relaxed_in": "r²SCAN+U (U = 1 eV on Cr)", "starting_structure": "a calculated one from the Materials Project"}, "ground_state": {"method": "r²SCAN+U", "program": "dft", "energy_above_hull_meV_per_atom": 0, "magnetic_order": "ferrimagnetic", "kind_of_order_is_decided_in_this_method": false}, "notes_on_the_results": {"notes": ["At Eu the calculation gives a quadrupole coupling eQVzz of −16.85 mm/s, from Vzz = −13.4 at 51° to its shortest bond (to O) and η = 0.68, with Vzz in 10²¹ V/m².", "No quadrupole coupling is given as a value, since the f shell isn't half full, and this calculation can't be relied on for which of its orbitals are filled.", "No hyperfine field is given, since in our tests at Eu and Gd its contact part was 3 to 8 times the whole measured field.", "The remaining notes are on the crystal's structure and ground state.", "Its Eu has a moment of about 6 μB, which marks it as trivalent, or nearly so. The real trivalent ion has no moment in its ground state, since its orbital moment, which is left out here, cancels its spin. r²SCAN+U also puts its one empty majority-spin 4f level at or just above the Fermi level, which closes any real gap or makes it far too narrow.", "The magnetic order is undecided, since the lowest states are too close to rank with confidence.", "In its magnetic order, a distortion shifts atoms by up to 0.01 Å, which is averaged out in the structure that is given.", "The electrons with a U may settle in several states, and this is the lowest that a search found in this cell.", "r²SCAN puts europium's filled 4f states too high, which often closes a gap, and then makes its magnetic order unreliable. In that functional the crystal's electrons nearly fill whole bands, so the real one may well be a semiconductor."]}, "run_times": {"this_property": ["r²SCAN single point (20 atoms, 36 k-points, spin-polarised): 52 s on 4 vCPUs (AMD EPYC).", "r²SCAN single point (20 atoms, 392 k-points, spin-polarised): 2.6 min on 16 vCPUs (AMD EPYC).", "r²SCAN single point with electric field gradients, 2 runs (20 atoms, spin-polarised): 2.4 min (392 k-points) and 4.8 min (840 k-points) on 16 vCPUs (AMD EPYC).", "Together these used 2.7 vCPU-hours."]}}